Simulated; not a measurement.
{"formula": "Ba4Mg3Zn", "space_group": "Pmm2", "property": "electric field gradients and quadrupole couplings", "method": {"name": "r²SCAN", "program": "dft", "known_error": "In our tests on 74 crystals, none a known magnet or with a U, 83 quadrupole couplings lay typically 10% from the measured ones, but small ones can be far off, and in four salts with nearly degenerate d orbitals Fe's Mössbauer splittings were mostly 1.6 to 3 times too large."}, "notes": ["The gradients are for atoms at rest. Vzz is the tensor's principal value of largest size. A coupling is the size of eQVzz/h, for the isotope's tabulated quadrupole moment Q (Stone, IAEA, INDC(NDS)-0833, 2021). A site's number counts its element's sites in the structure's order.", "The gradients are those of the magnetic state, whose order, uneven filling of the orbitals or slight distortion can give a site a gradient or an asymmetry that the structure's symmetry forbids. Where it makes a site's atoms differ, the largest is given. An NQR line leaves out the hyperfine field of that order, which would split it.", "The remaining notes are on the crystal's structure and ground state.", "r²SCAN can give a metal moments that are too large, or that the real one lacks, and can choose the wrong order."], "caution": "Some of these results are doubtful; see the notes after them.", "structure": {"cell": {"a": 4.96, "b": 5.339, "c": 13.018}, "sites": [["Ba", "1a", 0, 0, 0], ["Ba", "1b", 0, 0.5, 0.273], ["Ba", "1c", 0.5, 0, 0.4957], ["Ba", "1d", 0.5, 0.5, 0.8041], ["Mg", "1a", 0, 0, 0.7077], ["Mg", "1b", 0, 0.5, 0.5867], ["Mg", "1c", 0.5, 0, 0.1948], ["Zn", "1d", 0.5, 0.5, 0.0885]], "relaxed_in": "r²SCAN", "starting_structure": "a calculated one from the Alexandria database"}, "values": {"sites": {"Ba1": {"Vzz_1e21_V_per_m2": null}, "Ba2": {"Vzz_1e21_V_per_m2": 4.15, "asymmetry": 0.48, "isotope": "137Ba", "quadrupole_coupling_size_MHz": 23.7, "highest_NQR_line_MHz": 12.3}, "Ba3": {"Vzz_1e21_V_per_m2": null}, "Ba4": {"Vzz_1e21_V_per_m2": null}, "Mg1": {"Vzz_1e21_V_per_m2": -1.18, "asymmetry": 0.95, "isotope": "25Mg", "quadrupole_coupling_size_MHz": 5.67, "highest_NQR_line_MHz": 1.51}, "Mg2": {"Vzz_1e21_V_per_m2": -1.29, "asymmetry": 0.74, "isotope": "25Mg", "quadrupole_coupling_size_MHz": 6.2, "highest_NQR_line_MHz": 1.71}, "Mg3": {"Vzz_1e21_V_per_m2": -1.61, "asymmetry": 0.4, "isotope": "25Mg", "quadrupole_coupling_size_MHz": 7.75, "highest_NQR_line_MHz": 2.26}, "Zn": {"Vzz_1e21_V_per_m2": -5.61, "asymmetry": 0.25, "Vzz_axis": "along b", "isotope": "67Zn", "quadrupole_coupling_size_MHz": 16.5, "highest_NQR_line_MHz": 4.9}}}, "ground_state": {"method": "r²SCAN", "program": "dft", "energy_above_hull_meV_per_atom": 79, "magnetic_order": "ferromagnetic", "kind_of_order_is_decided_in_this_method": false}, "notes_on_the_results": {"notes": ["In 10²¹ V/m², Vzz comes out as +3.62 (asymmetry 0.11) at Ba1, +2.84 (asymmetry 0.17) at Ba3 and +2.74 (asymmetry 0.15) at Ba4. That isn't given as a value, since it changes much with the k-points.", "At Zn, a coarser mesh of k-points changes the gradient by 11%.", "At Ba2, Mg1, Mg2 and Mg3, a coarser mesh of k-points may change the gradient by up to a quarter, or by 0.04 × 10²¹ V/m² where it is small.", "Where the asymmetry is near 1, Vzz's sign and axis say little.", "The remaining notes are on the crystal's structure and ground state.", "Another structure of this formula, one from Alexandria in space group P4/mmm, lies 41 meV per atom below the crystal.", "The magnetic order is undecided, since a rougher run with opposed spins, which are slight within the atomic spheres, ended near or below parallel spins and wasn't followed up."]}, "run_times": {"this_property": ["r²SCAN single point with electric field gradients, 2 runs (8 atoms, spin-polarised): 15 min (1,170 k-points) and 28 min (560 k-points) on 16 vCPUs (Intel Xeon)."]}}